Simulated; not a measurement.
{"formula": "CoMoPoO6", "space_group": "P2_12_12", "property": "magnetic ground state among collinear orders", "method": {"name": "r²SCAN+U+rVV10 (U = 2.3 eV on Co and 2.7 eV on Mo)", "program": "dft", "known_error": "On oxides and halides with a U in our tests, it told rightly whether a magnet has a net moment or is an antiferromagnet in 158 of 184, missed measured ordered moments by 0.3 μB on average, and gave an order to 10 of 11 that really have none."}, "notes": ["The moments are spins alone, and a site's is that within a sphere whose radius is about 0.4 of its atom's shortest bond.", "The values with spin–orbit coupling rest on a further run, with no atom moved and the spins started along c. All the others leave it out.", "Nearly all the compounds of Po from which the hull is built are copies of like elements' compounds, so a missing competing phase is likelier than usual.", "In our tests on oxides, the gap in r²SCAN with a U missed measured ones by 0.5 eV on average, and was about as often too wide as too narrow."], "caution": "Some of these results are doubtful; see the notes after them.", "structure": {"cell": {"a": 5.109, "b": 5.3, "c": 8.596}, "sites": [["Co", "2a", 0, 0, 0.0213], ["Mo", "2b", 0, 0.5, 0.6935], ["Po", "2b", 0, 0.5, 0.2665], ["O", "4c", 0.1539, 0.7076, 0.5677], ["O", "4c", 0.2303, 0.3099, 0.1136], ["O", "4c", 0.246, 0.8213, 0.2042]], "relaxed_in": "r²SCAN+U+rVV10 (U = 2.3 eV on Co and 2.7 eV on Mo)", "starting_structure": "a guess, made by putting other elements into another crystal's structure, with its cell estimated from like compounds, by learned potentials and a fit to DFT's volumes"}, "values": {"magnetic_order": "antiferromagnetic", "kind_of_order_is_decided_in_this_method": true, "net_moment_μB_per_formula_unit": 0.0, "site_moments_μB": {"Co": [2.61, -2.61]}, "with_spin_orbit": {"sizes_of_spin_moments_μB": {"Co": 2.61}}, "without_it_on_the_same_k_points": {"sizes_of_spin_moments_μB": {"Co": 2.61}}, "list_of_orders": [{"order": "spins opposed in all of the Co–Co pairs at 3.70 Å, none at 5.30 Å and all at 8.60 Å", "energy_meV_per_magnetic_atom": -14.1}, {"order": "the ground state's order (spins opposed in all of the Co–Co pairs at 3.70 Å, none at 5.30 Å and none at 8.60 Å)", "energy_meV_per_magnetic_atom": -14.0}, {"order": "spins opposed in half of the Co–Co pairs at 3.70 Å, all at 5.30 Å and all at 8.60 Å", "energy_meV_per_magnetic_atom": -7.7}, {"order": "spins opposed in half of the Co–Co pairs at 3.70 Å, all at 5.30 Å and none at 8.60 Å", "energy_meV_per_magnetic_atom": -7.6}, {"order": "parallel spins", "energy_meV_per_magnetic_atom": 0}]}, "ground_state": {"method": "r²SCAN+U+rVV10", "program": "dft", "energy_above_hull_meV_per_atom": 32}, "notes_on_the_results": {"notes": ["By their coarse meshes of k-points, the list's energies can be several meV off.", "Spins are opposed in all of the Co–Co pairs at 3.70 Å and in none at 5.11 Å. The spins form alternating (010) layers, 2.6 Å apart.", "This is the lowest state found from 11 collinear starts. The list's distances and energies, per Co, are from rougher runs with fewer k-points, on the structure relaxed from parallel spins. With the two compared states relaxed and with the full k-points, this state lies 14.2 meV per Co below parallel spins. The order that is lowest in the list has no final run to set against this one, so the pattern of the opposed spins is in doubt. The list leaves out further states, from −7.6 up.", "The electrons with a U may settle in several states, and this is the lowest that a search found in this cell."]}}